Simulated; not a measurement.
{"material": "amorphous SiO₂/largely crystalline HfO₂ with an oxide layer of 50% Sc and 50% Te", "family": "dipole layers between amorphous silica and largely crystalline hafnia", "design": {"dopant": "Sc", "codopant": "Te", "share": 50}, "added_cations_1e14_per_cm2": {"Sc": 3.63, "Te": 3.63}, "method": "Learned potentials made this structure. NEP89 quenched the two films, and PET-MAD relaxed them, and then, with every mass set to 25 u, melted the middle of the stack at 5000 K, held it at 3200 K for 4.5 ps, cooled it to 1400 K in 9 ps and then to 100 K, and relaxed it. r²SCAN at 500 eV (PAW, Γ point, dipole correction) then relaxed it for up to 12 steps, towards 0.12 eV/Å. Atoms tagged 0 stayed where the potentials put them, and those tagged 2 moved as one body. The undoped stacks' and crystalline oxides' values were calculated beforehand in the DFT code, with the same PAW files. A threshold shift is the vacuum step of a blank, which is the same stack with a layer of HfO₂, less this stack's.", "check_against_measurements": "This method missed its check: for six elements, differences between mean shifts were 0.32 V off, where 0.25 was allowed and predicting no change gives 0.44. That supports a large change's direction, and not its size. The other quantities are unchecked. Measured with Sc alone, in other stacks: −0.05 V for a whole film of its oxide, with fixed charge taken out (Adachi et al., ECS Transactions 11(4), 157, 2007). No measured shift was compared for Te.", "limits": "There is no silicon channel, gate metal or fixed charge, and the layer was put at the interface by hand. The potentials have no explicit long-range electrostatics. PET-MAD's energies favour large dipoles more than r²SCAN's do, so it probably exaggerates differences between layers. The slab's free faces can set its gap. The melt's height is fixed by an assumed volume for each oxide, which the added thickness mostly repeats.", "note": "This is one small glass. Its step scatters from glass to glass by 0.6 to 1.2 V, depending on the layer, so only the mean of many is a prediction. A state's shares are as the DFT code divides it among the atoms, and another division would give other shares.", "zero_of_the_shifts": "The blank only adds HfO₂ to HfO₂, which should shift nothing, yet its vacuum step lies 0.26 ± 0.05 V from that of the stack with no layer, for an unknown cause. So the zero of these shifts is unsure by about that much, and those from the blank were mostly more negative than the measured ones.", "threshold_shift_of_all_cells_V": {"mean": -0.511, "standard_error": 0.065, "cells": 126, "mean_from_the_stack_with_no_layer": -0.248}, "r2SCAN": {"vacuum_step_hafnia_less_silica_eV": -1.107, "slab_gap_eV": 2.992, "highest_filled_state_shares": {"O": 0.94, "Si": 0.0, "Hf": 0.06, "Sc": 0.0, "Te": 0.0}, "lowest_empty_state_shares": {"O": 0.44, "Si": 0.03, "Hf": 0.02, "Sc": 0.02, "Te": 0.49}, "threshold_shift_V": -0.896, "largest_force_left_eV_per_angstrom": 0.117, "dopants": {"Sc": {"effective_coordination_number": 5.32, "oxygen_bond_angstrom": 2.118, "share_of_its_oxygens_on_Si": 0.4, "share_of_its_oxygens_on_Hf": 0.45}, "Te": {"effective_coordination_number": 3.28, "oxygen_bond_angstrom": 1.93, "share_of_its_oxygens_on_Si": 0.36, "share_of_its_oxygens_on_Hf": 0.5}}, "Si_O_Si_bridges": 41, "oxygens_on_one_Si": 14, "O_O_bonds": 0}, "structure_from_the_learned_potentials": {"cell_angstrom": [10.5, 10.5, 30.0], "elements": "O O Si O Si Si Si O O O O Si O O O O O O O Si O Si O Si O Si Si O O Si O Si O O O O O Si O O Si O Si Si O O Si O O O O Si Si O O O Si O Si O O O O O O O O Si O Si Si O Hf O O Hf O Hf O O Hf O Hf O O O O O Hf Hf O O Hf O O O O Hf O O Hf O O O O O O O Hf Hf O O O O Hf O Hf O Hf Hf O O Hf Hf Hf O O Hf O O Hf O Hf O O O O Hf O Hf O O O O O O O Sc O Te O O Sc O O O O Te O O Sc Sc Te O O Te", "tags": "0111000110110110100101010110110110111100010001011111101100011000100111012211111112222121122112112121121111221221212222211222112122222111221121211111111111111111111111", "positions_angstrom": [[1.367, 3.552, 9.208], [0.452, 3.216, 11.717], [6.82, 4.983, 9.723], [3.9, 1.752, 18.843], [2.68, 0.043, 7.412], [1.785, 3.06, 7.711], [7.221, 2.867, 6.096], [2.456, 7.924, 13.012], [9.094, 0.574, 10.34], [1.906, 1.447, 7.644], [9.232, 9.249, 14.112], [3.947, 8.317, 12.457], [5.672, 4.278, 8.799], [3.15, 4.425, 19.074], [4.553, 9.721, 12.954], [3.459, 10.0, 8.758], [1.339, 5.042, 17.018], [0.466, 3.497, 6.786], [2.461, 7.602, 8.738], [3.899, 3.136, 12.6], [6.526, 1.433, 5.695], [3.406, 8.0, 16.561], [8.234, 2.994, 7.448], [7.758, 10.184, 10.659], [9.153, 5.465, 6.718], [5.554, 5.748, 12.151], [9.582, 8.948, 12.585], [6.089, 9.77, 6.929], [6.562, 0.336, 11.54], [5.696, 0.424, 12.952], [8.081, 5.749, 9.037], [0.116, 10.499, 10.49], [4.923, 1.892, 12.895], [5.876, 3.805, 6.309], [10.364, 7.522, 12.454], [8.313, 8.921, 11.562], [6.078, 6.101, 10.658], [1.51, 2.696, 10.612], [10.291, 7.312, 8.031], [7.688, 7.738, 7.507], [4.943, 3.433, 7.62], [0.193, 10.012, 12.038], [8.811, 6.591, 7.839], [9.366, 3.856, 6.566], [3.839, 0.305, 6.265], [3.785, 8.39, 10.868], [5.399, 0.698, 6.661], [2.932, 2.707, 11.368], [9.276, 5.015, 12.433], [4.91, 7.057, 12.828], [9.094, 3.061, 17.244], [0.151, 4.298, 12.844], [7.88, 4.174, 12.332], [5.242, 8.067, 8.719], [7.436, 3.899, 10.797], [1.173, 1.171, 10.257], [3.756, 8.474, 9.29], [8.5, 3.417, 5.177], [6.584, 8.789, 8.096], [6.794, 5.176, 13.049], [1.78, 7.935, 17.213], [1.533, 9.385, 7.116], [3.312, 3.668, 7.409], [7.314, 9.8, 9.145], [9.776, 8.271, 16.576], [0.505, 9.265, 9.509], [5.182, 1.82, 7.852], [1.145, 7.012, 13.24], [0.025, 3.714, 14.4], [2.311, 3.94, 17.75], [1.046, 8.33, 8.295], [3.257, 3.601, 14.031], [8.434, 9.609, 23.289], [4.936, 0.544, 24.816], [10.03, 5.071, 19.104], [3.052, 5.814, 20.74], [1.376, 7.179, 21.047], [5.164, 3.278, 19.536], [9.245, 1.315, 15.417], [1.5, 9.9, 21.192], [10.442, 0.936, 20.9], [10.182, 5.477, 23.008], [1.43, 4.358, 23.293], [3.184, 0.221, 23.004], [3.183, 5.468, 22.998], [8.41, 10.382, 17.51], [10.184, 0.226, 22.996], [4.139, 1.458, 15.957], [2.914, 0.724, 17.35], [6.684, 6.944, 24.39], [1.432, 0.543, 24.817], [3.232, 9.538, 16.063], [9.862, 1.161, 17.672], [1.43, 2.985, 24.767], [1.612, 1.907, 20.709], [8.464, 4.64, 21.146], [4.929, 2.986, 24.771], [8.457, 3.794, 19.076], [3.182, 2.942, 22.811], [8.414, 7.266, 20.833], [6.575, 0.686, 20.82], [8.431, 5.796, 24.823], [8.385, 5.815, 17.095], [4.914, 1.893, 21.08], [1.39, 4.764, 21.23], [8.473, 10.314, 21.112], [10.183, 8.2, 22.81], [6.683, 8.198, 22.806], [6.818, 6.103, 20.805], [10.184, 6.947, 24.395], [4.933, 5.795, 24.812], [6.861, 7.462, 18.812], [10.184, 2.95, 22.809], [7.037, 8.113, 16.0], [3.184, 6.941, 24.386], [3.183, 8.194, 22.802], [10.185, 1.693, 24.391], [6.685, 0.225, 22.999], [6.684, 1.691, 24.394], [3.239, 0.842, 20.684], [6.661, 4.849, 19.228], [8.435, 0.543, 24.817], [1.433, 9.608, 23.288], [3.184, 1.691, 24.395], [10.162, 6.116, 20.821], [9.58, 2.124, 19.529], [8.433, 8.238, 24.763], [1.466, 8.571, 19.601], [4.933, 8.236, 24.76], [8.435, 2.985, 24.765], [4.933, 4.353, 23.292], [6.684, 5.473, 23.001], [8.434, 4.36, 23.295], [7.0, 2.327, 19.728], [8.126, 2.817, 13.199], [10.23, 7.604, 19.126], [1.436, 8.237, 24.761], [4.935, 9.607, 23.288], [5.074, 7.071, 20.825], [4.918, 8.518, 19.487], [1.436, 5.796, 24.818], [5.814, 3.199, 17.449], [6.678, 2.946, 22.814], [1.389, 5.402, 12.908], [4.706, 7.999, 17.51], [1.677, 2.446, 17.612], [3.502, 6.755, 15.547], [7.9, 9.84, 15.492], [4.832, 4.59, 21.129], [8.756, 3.086, 15.134], [4.815, 9.862, 21.153], [6.533, 9.867, 19.356], [10.284, 6.391, 17.474], [3.481, 4.1, 16.524], [6.593, 0.265, 14.277], [0.952, 0.14, 16.813], [4.563, 4.492, 12.005], [6.645, 6.64, 17.049], [3.097, 7.358, 19.388], [3.08, 9.926, 19.028], [2.341, 5.219, 15.139], [8.478, 9.043, 19.289], [4.976, 3.101, 15.787], [0.891, 6.836, 14.846], [10.432, 10.227, 19.239], [0.778, 8.946, 15.716]]}, "structure_after_r2SCAN": {"cell_angstrom": [10.5, 10.5, 30.0], "elements": "O O Si O Si Si Si O O O O Si O O O O O O O Si O Si O Si O Si Si O O Si O Si O O O O O Si O O Si O Si Si O O Si O O O O Si Si O O O Si O Si O O O O O O O O Si O Si Si O Hf O O Hf O Hf O O Hf O Hf O O O O O Hf Hf O O Hf O O O O Hf O O Hf O O O O O O O Hf Hf O O O O Hf O Hf O Hf Hf O O Hf Hf Hf O O Hf O O Hf O Hf O O O O Hf O Hf O O O O O O O Sc O Te O O Sc O O O O Te O O Sc Sc Te O O Te", "tags": "0111000110110110100101010110110110111100010001011111101100011000100111012211111112222121122112112121121111221221212222211222112122222111221121211111111111111111111111", "positions_angstrom": [[1.367, 3.552, 9.208], [0.522, 3.133, 11.738], [6.822, 4.98, 9.717], [3.984, 1.616, 18.662], [2.68, 0.043, 7.412], [1.785, 3.06, 7.711], [7.221, 2.867, 6.096], [2.505, 7.897, 13.007], [9.117, 0.594, 10.318], [1.906, 1.447, 7.644], [9.258, 9.209, 14.057], [3.987, 8.324, 12.452], [5.672, 4.278, 8.799], [3.235, 4.284, 18.933], [4.576, 9.743, 12.927], [3.459, 10.0, 8.758], [1.387, 4.913, 16.927], [0.466, 3.497, 6.786], [2.461, 7.602, 8.738], [3.917, 3.135, 12.519], [6.526, 1.433, 5.695], [3.467, 7.866, 16.407], [8.234, 2.994, 7.448], [7.792, 10.19, 10.639], [9.153, 5.465, 6.718], [5.6, 5.768, 12.148], [9.629, 8.932, 12.535], [6.089, 9.77, 6.929], [6.593, 0.332, 11.514], [5.719, 0.444, 12.91], [8.081, 5.749, 9.037], [0.134, 10.511, 10.475], [4.959, 1.91, 12.82], [5.876, 3.805, 6.309], [10.428, 7.519, 12.391], [8.365, 8.914, 11.506], [6.092, 6.106, 10.643], [1.551, 2.672, 10.586], [10.291, 7.312, 8.031], [7.688, 7.738, 7.507], [4.943, 3.433, 7.62], [0.22, 10.027, 12.019], [8.811, 6.591, 7.839], [9.366, 3.856, 6.566], [3.839, 0.305, 6.265], [3.794, 8.386, 10.864], [5.399, 0.698, 6.661], [3.018, 2.722, 11.234], [9.33, 4.998, 12.311], [4.99, 7.097, 12.816], [9.241, 3.028, 17.139], [0.187, 4.285, 12.782], [7.921, 4.173, 12.287], [5.242, 8.067, 8.719], [7.434, 3.882, 10.768], [1.218, 1.152, 10.226], [3.756, 8.474, 9.29], [8.5, 3.417, 5.177], [6.584, 8.789, 8.096], [6.862, 5.194, 13.016], [1.858, 7.829, 17.091], [1.533, 9.385, 7.116], [3.312, 3.668, 7.409], [7.314, 9.8, 9.145], [9.855, 8.247, 16.526], [0.505, 9.265, 9.509], [5.182, 1.82, 7.852], [1.194, 6.967, 13.179], [0.048, 3.769, 14.358], [2.364, 3.805, 17.638], [1.046, 8.33, 8.295], [3.189, 3.521, 13.914], [8.53, 9.401, 23.111], [5.032, 0.336, 24.638], [10.056, 5.003, 18.941], [3.139, 5.66, 20.589], [1.47, 7.018, 20.858], [5.265, 3.113, 19.368], [9.32, 1.308, 15.302], [1.596, 9.722, 21.02], [10.554, 0.767, 20.75], [10.278, 5.269, 22.83], [1.526, 4.15, 23.115], [3.28, 0.013, 22.827], [3.278, 5.26, 22.82], [8.498, 10.374, 17.391], [10.28, 0.018, 22.819], [4.182, 1.355, 15.786], [2.999, 0.592, 17.189], [6.78, 6.736, 24.212], [1.528, 0.335, 24.64], [3.298, 9.4, 15.901], [10.0, 1.109, 17.527], [1.525, 2.777, 24.589], [1.719, 1.731, 20.542], [8.562, 4.452, 20.993], [5.025, 2.778, 24.593], [8.555, 3.629, 19.009], [3.278, 2.734, 22.633], [8.477, 7.088, 20.693], [6.672, 0.512, 20.654], [8.527, 5.588, 24.646], [8.473, 5.803, 16.785], [5.011, 1.725, 20.898], [1.482, 4.601, 21.058], [8.582, 10.153, 20.916], [10.278, 7.992, 22.632], [6.779, 7.99, 22.629], [6.894, 5.92, 20.654], [10.28, 6.739, 24.218], [5.029, 5.587, 24.634], [6.948, 7.306, 18.604], [10.28, 2.742, 22.632], [7.09, 8.131, 15.876], [3.28, 6.733, 24.208], [3.279, 7.986, 22.624], [10.281, 1.485, 24.213], [6.781, 0.017, 22.822], [6.78, 1.483, 24.217], [3.34, 0.672, 20.521], [6.768, 4.685, 19.051], [8.53, 0.335, 24.639], [1.529, 9.4, 23.111], [3.28, 1.483, 24.217], [10.238, 6.0, 20.678], [9.692, 1.99, 19.415], [8.529, 8.03, 24.585], [1.568, 8.416, 19.414], [5.028, 8.028, 24.582], [8.531, 2.777, 24.587], [5.029, 4.145, 23.114], [6.78, 5.265, 22.823], [8.53, 4.152, 23.117], [7.09, 2.147, 19.556], [8.188, 2.831, 13.154], [10.292, 7.503, 18.999], [1.531, 8.029, 24.584], [5.03, 9.399, 23.111], [5.186, 6.921, 20.665], [5.032, 8.346, 19.316], [1.531, 5.588, 24.641], [5.896, 3.046, 17.265], [6.774, 2.738, 22.636], [1.432, 5.377, 12.781], [4.776, 7.856, 17.338], [1.726, 2.309, 17.509], [3.534, 6.606, 15.411], [7.938, 9.869, 15.408], [4.948, 4.426, 20.96], [8.799, 3.078, 15.094], [4.911, 9.687, 20.974], [6.634, 9.716, 19.179], [10.327, 6.292, 17.32], [3.519, 3.948, 16.407], [6.62, 0.344, 14.236], [1.039, 0.055, 16.62], [4.594, 4.524, 12.029], [6.736, 6.584, 16.816], [3.213, 7.208, 19.242], [3.167, 9.784, 18.849], [2.332, 5.085, 15.046], [8.611, 8.962, 19.054], [5.015, 2.994, 15.643], [0.899, 6.722, 14.77], [10.558, 10.116, 19.041], [0.836, 8.85, 15.612]]}, "run_times": ["melt and quench of 2 cells with the learned potential PET-MAD, 64 runs (166 atoms): 2,055 to 4,814 s each on 4 vCPUs (AMD EPYC, Intel Xeon).", "r²SCAN relaxation, 128 runs (166 atoms): 116 to 928 s each on 16 vCPUs (AMD EPYC, Intel Xeon).", "HSE06 single point, 4 runs (166 atoms): 445 to 542 s each on 16 vCPUs (AMD EPYC)."]}